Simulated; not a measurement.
{"formula": "ZnSiTeO6", "space_group": "P-31c", "property": "relaxed structure and formation energy", "method": {"name": "r²SCAN", "program": "dft", "known_error": "On oxides and halides in our tests, it missed measured formation enthalpies by 0.07 eV per atom and volumes by 1% on average. Its competing phases and elements may have used one too. Put on one zero, their energies agreed within 0.13 meV per atom in nine of ten, but about one magnetic run in fifty ended in another state."}, "notes": ["A learned potential took the relaxation's first steps, and DFT finished it. No distortion of lower symmetry was looked for, except any that an order of spins or orbitals brings, so the crystal may be unstable against one.", "The values with spin–orbit coupling rest on a further run, with no atom moved. All the others leave it out.", "The hull is built from a list of measured and predicted phases of these elements, in the same method. Most of those were relaxed by a learned potential and then loosely by DFT, which in a few left the potential's cell as it was.", "Our list of phases has no other structure of this formula, so none was compared.", "The gap in r²SCAN is typically 20 to 30% too narrow, by our tests."], "values": {"formation_energy_eV_per_atom": -1.782, "energy_above_hull_meV_per_atom": 62, "cohesive_energy_eV_per_atom": 4.61, "band_gap_eV": 3.33, "gap_is_direct": false, "least_direct_gap_eV": 3.53, "density_g_per_cm3": 5.72, "volume_Å3_per_atom": 10.23, "magnetic_order": "none", "formation_energy_with_spin_orbit_eV_per_atom": -1.774, "band_gap_with_spin_orbit_eV": 3.33, "least_direct_gap_with_spin_orbit_eV": 3.54, "dimensions_of_bonding": 3, "is_polar": false, "nearest_neighbours_Å": {"Si–O": 1.79, "Te–O": 1.92, "Zn–O": 2.15}, "neighbours": {"Zn": "6 O at 2.15 Å [ZnO₆ octahedron]", "Si": "6 O at 1.79 Å [SiO₆ octahedron, angles 85 to 92°]", "Te": "6 O at 1.92 Å [TeO₆ octahedron, angles 78 to 95°]", "O": "1 Si at 1.79 Å, 1 Te at 1.92 Å (Si–O–Te 98°) and 1 Zn at 2.15 Å"}, "shortest_distances_of_other_pairs_Å": {"Zn–Si": 3.6}, "lowest_mixture_of_other_formulas": [{"formula": "ZnTeO4", "space_group": "Pbcn", "share_of_atoms": 0.667, "formation_energy_eV_per_atom": -1.255, "structure_is_by_analogy": true}, {"formula": "SiO2", "space_group": "P3_221", "share_of_atoms": 0.333, "formation_energy_eV_per_atom": -3.021, "structure_is_from": "the Materials Project"}], "energy_above_that_mixture_meV_per_atom": 62}, "structure": {"cell": {"a": 4.864, "c": 8.991}, "sites": [["Zn", "2b", 0, 0, 0], ["Si", "2c", "1/3", "2/3", 0.25], ["Te", "2d", "2/3", "1/3", 0.25], ["O", "12i", 0.0201, 0.3719, 0.1376]], "relaxed_in": "r²SCAN", "before_relaxation": {"source": "a calculated one from the Alexandria database", "space_group": "P-31c", "cell": {"a": 4.924, "c": 9.162}, "sites": [["Zn", "2b", 0, 0, 0], ["Si", "2c", "1/3", "2/3", 0.25], ["Te", "2d", "2/3", "1/3", 0.25], ["O", "12i", 0.0211, 0.3736, 0.1379]]}}, "notes_on_the_results": {"notes": ["Through its 6 O, Zn shares corners with 6 Si and 6 Te. Through its 6 O, Si shares edges with 3 Te, and corners with 6 Zn. Through its 6 O, Te shares edges with 3 Si, and corners with 6 Zn.", "The formation energy is relative to hcp Zn, diamond Si, trigonal Te and O₂ molecules.", "No moments survive from a start with parallel spins.", "The band gap is indirect, from a point near k = (0.59, −0.26, 0.33) to Γ. The least direct gap lies at Γ. Here k is in the reciprocal axes of the conventional cell."]}, "run_times": {"relaxation_and_ground_state": ["The learned potential PET-MAD, first guess at the structure, which DFT may not use (18 atoms): 12 s on 4 vCPUs (AMD EPYC).", "r²SCAN single point, 3 runs (18 atoms): from 7 s (48 k-points) to 18 s (320 k-points) on 4 vCPUs (AMD EPYC), summing to 39 s.", "r²SCAN relaxation (18 atoms, 75 k-points, 6 steps): 15 s on 4 vCPUs (AMD EPYC).", "r²SCAN single point with band energies (18 atoms, 75 k-points, bands at 69 k-points): 6 s on 16 vCPUs (AMD EPYC).", "r²SCAN single point with band energies, 2 runs (18 atoms, 75 k-points): 10 s (bands at 21 k-points) and 11 s (bands at 24 k-points) on 4 vCPUs (AMD EPYC).", "r²SCAN+SOC single point with band energies (18 atoms, 48 k-points, bands at 11 k-points): 11 s on 16 vCPUs (AMD EPYC).", "Together these used 10 vCPU-minutes."]}}